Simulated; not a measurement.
{"formula": "Na2UO4", "space_group": "Pbam", "property": "lattice thermal conductivity", "of": {"temperature_K": 300}, "method": {"name": "the phonons' Boltzmann equation with three-phonon, four-phonon and isotope scattering, and wave-like tunnelling between branches, on forces from r²SCAN", "program": "The DFT code, phono3py 4.13 and FourPhonon 1.3, with our own scripts for the force constants", "known_error": "In our test of r²SCAN near 300 K on 44 crystals that are bonded in three dimensions, it lay typically 13% above single crystals' measured values and 50% above polycrystals', and one in ten was off by a factor of 2."}, "notes": ["The crystal is taken as perfectly ordered, and any mixing of its elements on one kind of site, as in a solid solution, would usually lower the conductivity, and greatly if their masses differ widely.", "The conductivity is a mean over directions, for the perfect lattice as it is at 0 K, whether or not that survives to this temperature.", "The force constants were fitted to the forces in 100 randomly displaced supercells, with Born charges found by perturbation theory with r²SCAN.", "The strongest bonds set the cubic forces' share, which says little of a loosely held atom.", "The carriers' medians are weighted by the heat that each mode carries, and that of the free path needn't be the product of the other two. These medians follow whichever modes still carry the heat, so more scattering can raise them.", "The carriers' speed along a direction is only its part that way, and the figures that name no direction are of the mean.", "Branches are counted from the lowest at each wavevector.", "The phonons' mesh has 585 wavevectors, and a listed mode's share of the heat is that of all its equivalent wavevectors together. The modes nearest Γ also stand for the longer waves that the mesh misses, so their shares, and those of the lowest frequencies, depend on the mesh. The four-phonon rates are sampled at random, so the lifetime and share of a mode that is scattered mostly that way can be far off.", "Tunnelling between branches is in the conductivity, and is left out of the shares of the heat and of the medians.", "An element's sites are numbered in the order in which the structure lists them.", "Wavevectors q are in the reciprocal axes of the conventional cell.", "The vibrations are calculated without spin–orbit coupling, which can shift them with such heavy atoms.", "The remaining notes are on the crystal's structure and ground state.", "Where empty 5f levels set the gap, that in r²SCAN can be far narrower than a hybrid functional's, and we haven't tested it against measurement.", "With spin–orbit coupling a gap in r²SCAN is usually too narrow, so it needn't be nearer the real one than the gap without."], "structure": {"cell": {"a": 5.686, "b": 9.694, "c": 3.51}, "sites": [["Na", "4g", 0.0582, 0.3158, 0], ["U", "2b", 0, 0, 0.5], ["O", "4g", 0.211, 0.0543, 0], ["O", "4h", 0.1459, 0.8216, 0.5]], "relaxed_in": "r²SCAN", "starting_structure": "a calculated one from the Materials Project"}, "values": {"conductivity_W_per_m_K": 4.1, "conductivity_by_axis_W_per_m_K": {"a": 2.2, "b": 2.2, "c": 7.8}, "isotopically_pure_conductivity_W_per_m_K": 4.1, "conductivity_in_100_nm_grains_W_per_m_K": 3.5, "conductivity_by_axis_within_one_100_nm_grain_W_per_m_K": {"a": 1.7, "b": 1.9, "c": 6.8}, "frequency_below_which_heat_is_carried_in_100_nm_grains_cm-1": {"50%": 98, "90%": 434}, "percent_of_heat_by_the_lowest_three_branches_in_100_nm_grains": 32, "lattice_thermal_diffusivity_mm2_per_s": 1.7, "isochoric_heat_capacity_MJ_per_m3_K": 2.48, "heat_carriers": {"median_free_path_nm": 14, "median_speed_km_per_s": 2.8, "median_lifetime_ps": 3.9, "percent_of_heat_capacity_that_carries_half_the_heat": 2.1}, "heat_carriers_along_the_best_direction": {"median_speed_km_per_s": 3.6, "median_lifetime_ps": 3.8, "percent_of_heat_capacity_that_carries_half_the_heat": 1.4}, "heat_carriers_along_the_worst_direction": {"median_speed_km_per_s": 1.9, "median_lifetime_ps": 8.0, "percent_of_heat_capacity_that_carries_half_the_heat": 0.42}, "frequency_below_which_heat_is_carried_cm-1": {"50%": 80, "90%": 401}, "percent_of_heat_by_frequency_cm-1": {"0 to 50": 23, "50 to 100": 33, "100 to 150": 20, "150 to 200": 5, "200 to 250": 3, "250 to 300": 2, "300 to 350": 2, "350 to 400": 1, "400 to 450": 2, "450 to 500": 3, "over 500": 5}, "percent_of_heat_by_branch": {"1": 10, "2": 13, "3": 15, "4": 11, "5": 14, "6": 11, "7 to 42": 27}, "modes_that_carry_the_most_heat": [{"branch": 4, "at": "q = (1/9, 1/5, 1/13)", "equivalent_wavevectors": 8, "frequency_cm-1": 58, "speed_km_per_s": 5.2, "lifetime_ps": 8.0, "percent_of_heat": 2.4}, {"branch": 3, "at": "q = (1/9, 0, 1/13)", "equivalent_wavevectors": 4, "frequency_cm-1": 52, "speed_km_per_s": 6.2, "lifetime_ps": 8.5, "percent_of_heat": 2.1}, {"branch": 3, "at": "q = (1/9, 0, 0)", "equivalent_wavevectors": 2, "frequency_cm-1": 27, "speed_km_per_s": 4.0, "lifetime_ps": 38, "percent_of_heat": 2.0}, {"branch": 3, "at": "q = (0, 0, 1/13)", "equivalent_wavevectors": 2, "frequency_cm-1": 49, "speed_km_per_s": 6.5, "lifetime_ps": 11, "percent_of_heat": 1.8}, {"branch": 2, "at": "q = (1/9, 1/5, 1/13)", "equivalent_wavevectors": 8, "frequency_cm-1": 34, "speed_km_per_s": 2.8, "lifetime_ps": 16, "percent_of_heat": 1.4}, {"branch": 5, "at": "q = (1/9, 2/5, 1/13)", "equivalent_wavevectors": 8, "frequency_cm-1": 69, "speed_km_per_s": 4.9, "lifetime_ps": 5.9, "percent_of_heat": 1.3}, {"branch": 4, "at": "q = (0, 1/5, 1/13)", "equivalent_wavevectors": 4, "frequency_cm-1": 56, "speed_km_per_s": 5.0, "lifetime_ps": 7.9, "percent_of_heat": 1.3}, {"branch": 2, "at": "q = (1/9, 0, 1/13)", "equivalent_wavevectors": 4, "frequency_cm-1": 28, "speed_km_per_s": 3.2, "lifetime_ps": 19, "percent_of_heat": 1.2}], "heat_capacity_weighted_anharmonic_linewidth_percent_of_frequency": 3.7, "cubic_forces_at_classical_thermal_displacements_percent_of_harmonic": 16, "four_phonon_percent_of_heat_carrying_phonons_scattering": 16, "tunnelling_percent_of_conductivity": 8}, "ground_state": {"method": "r²SCAN", "program": "dft", "energy_above_hull_meV_per_atom": 0, "magnetic_order": "none"}, "notes_on_the_results": {"notes": ["The conductivity would be 23% higher without four-phonon scattering, and 2% lower in the relaxation-time approximation.", "Our own correction for the longest sound waves, which phono3py's mesh samples poorly, gives 7% of the conductivity.", "The grains' walls are taken to scatter every phonon. The conductivity in grains includes 0.31 W/(m K) of tunnelling, which was calculated again with the walls' scattering added to the modes' widths. The values by axis within one grain include tunnelling.", "Tunnelling isn't calculated again for the mean values without four-phonon scattering and with one isotope of each element, but is held at 0.31 W/(m K).", "By the fitted force constants, the lowest optical mode at Γ is 57 cm⁻¹, moving the atoms mostly along a, with 79% of its kinetic energy on U and 17% on O (13% on O1); and the lowest mode of the waves that double the cell, at q = (0, 1/2, 0), is 36 cm⁻¹, moving the atoms mostly along a, with 69% of its kinetic energy on U, 19% on O (10% on O1) and 11% on Na. Under 40 cm⁻¹ the fit can be off by tens of cm⁻¹, and can hide a weak instability. A mode can be low because its atoms are heavy, so these shares needn't show which atom is held most loosely.", "A separate calculation of its harmonic spectrum, by frozen waves, found no imaginary mode at its own wavevectors."]}, "run_times": {"this_property": ["Drawing of randomly displaced supercells: 2 s on 4 vCPUs (AMD EPYC).", "r²SCAN single point, 30 runs: from 18 s (56 atoms, 4 k-points) to 25 s (42 atoms, 2×2×2 k-mesh) on 4 vCPUs (AMD EPYC), summing to 11 min.", "r²SCAN single point, 74 runs: from 8 s (70 atoms, 4 k-points) to 21 s (70 atoms, 8 k-points) on 16 vCPUs (AMD EPYC), summing to 15 min.", "r²SCAN DFPT permittivity and Born charges with their ground state (14 atoms, 80 k-points, 320-point k-mesh for the field's response in a reduced basis, 840-point k-mesh for the sum of the electric susceptibility): 11 min on 4 vCPUs (Intel Xeon Platinum 8259CL).", "phono3py and FourPhonon, phonon Boltzmann transport with three-phonon scattering and randomly sampled four-phonon processes, after a fit of force constants to given forces (14 atoms, 585 three-phonon q-points): 4.6 min on 16 vCPUs (AMD EPYC).", "Together these used 6.6 vCPU-hours."]}}